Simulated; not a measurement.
{"formula": "In4BrCl3", "space_group": "Pmn2_1", "property": "electric field gradients and quadrupole couplings", "method": {"name": "r²SCAN+rVV10", "program": "dft", "known_error": "In our tests on 74 crystals, 83 quadrupole couplings of various elements lay typically 10% from the measured ones, and within 25% four times in five, though small ones can be far off."}, "notes": ["The gradients are for atoms at rest. Vzz is the tensor's principal value of largest size. A coupling is the size of eQVzz/h, for the isotope's tabulated quadrupole moment Q (Stone, IAEA, INDC(NDS)-0833, 2021). A site's number counts its element's sites in the structure's order.", "Spin–orbit coupling is left out, which can move the gradients at and beside In. In our tests it moved some heavy elements' by next to nothing, and Bi's in Bi₂Se₃ by over half.", "The remaining notes are on the crystal's structure and ground state.", "The gap of a halide in r²SCAN+rVV10 is typically 25 to 35% too narrow, by our tests."], "values": {"sites": {"In1": {"Vzz_1e21_V_per_m2": -6.95, "asymmetry": 0.66, "isotope": "115In", "quadrupole_coupling_size_MHz": 130, "highest_NQR_line_MHz": 20.8}, "In2": {"Vzz_1e21_V_per_m2": -7.41, "asymmetry": 0.0, "isotope": "115In", "quadrupole_coupling_size_MHz": 138, "highest_NQR_line_MHz": 23.0}, "In3": {"Vzz_1e21_V_per_m2": -6.81, "asymmetry": 0.09, "isotope": "115In", "quadrupole_coupling_size_MHz": 127, "highest_NQR_line_MHz": 21.2}, "Br": {"Vzz_1e21_V_per_m2": 3.52, "asymmetry": 0.09, "isotope": "79Br", "quadrupole_coupling_size_MHz": 26.3, "highest_NQR_line_MHz": 13.2}, "Cl1": {"Vzz_1e21_V_per_m2": 2.66, "asymmetry": 0.55, "Vzz_axis": "at 26° to its shortest bond (to In)", "isotope": "35Cl", "quadrupole_coupling_size_MHz": 5.26, "highest_NQR_line_MHz": 2.76}, "Cl2": {"Vzz_1e21_V_per_m2": 2.54, "asymmetry": 0.13, "Vzz_axis": "at 31° to its shortest bond (to In)", "isotope": "35Cl", "quadrupole_coupling_size_MHz": 5.03, "highest_NQR_line_MHz": 2.52}}}, "structure": {"cell": {"a": 11.804, "b": 6.642, "c": 6.179}, "sites": [["In", "2a", 0, 0.2004, 0.0048], ["In", "2a", 0, 0.7619, 0.5], ["In", "4b", 0.2358, 0.7695, 0.9615], ["Br", "2a", 0, 0.3208, 0.5403], ["Cl", "2a", 0, 0.6232, 0.0543], ["Cl", "4b", 0.2502, 0.6521, 0.4114]], "relaxed_in": "r²SCAN+rVV10", "starting_structure": "a calculated one from the Alexandria database"}, "ground_state": {"method": "r²SCAN+rVV10", "program": "dft", "energy_above_hull_meV_per_atom": 31, "magnetic_order": "none"}, "notes_on_the_results": {"notes": ["By Löwdin's projections, Cl1's p orbital along the axis of Vzz holds 1.77 electrons, and the two across it 1.82 each on average; Cl2's p orbital along the axis of Vzz holds 1.77 electrons, and the two across it 1.82 each on average. These counts move charge from anions to cations, so they compare only between sites with like neighbours, and to about 0.03 electron. In our tests an imbalance of under 0.2 electron followed the gradient poorly."]}, "run_times": {"this_property": ["r²SCAN+rVV10 single point with electric field gradients (16 atoms, 72 k-points): 46 s on 4 vCPUs (Intel Xeon).", "r²SCAN+rVV10 single point (16 atoms, 72 k-points): 57 s on 4 vCPUs (Intel Xeon).", "Together these used 6.9 vCPU-minutes."]}}